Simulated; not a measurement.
{"formula": "Y2Zr8O19", "space_group": "P-4m2", "property": "Bader charges", "method": {"name": "r²SCAN, with Bader's analysis of the density", "program": "our DFT code", "known_error": "In our tests on over 100 crystals, our DFT code's and VASP's mean charges of an element differed by 0.01 e in the median, and by about 0.3 e at most, in perchlorates, where our DFT code's match a calculation with all the electrons."}, "notes": ["Sites are numbered by element in the order of the structure's list, and are given only where an element's atoms differ by 0.05 e or more.", "A Bader charge is not an oxidation state: in a salt it's usually smaller, and in an alloy it also counts how the atoms share the space.", "Our own script averages the atoms' charges, and gives any maximum of the density on a bond between two like atoms of a non-metal or metalloid to those atoms.", "The remaining notes are on the crystal's structure and ground state.", "The gap in r²SCAN is typically 20 to 30% too narrow, by our tests."], "structure": {"cell": {"a": 3.623, "c": 26.03}, "sites": [["Y", "2g", 0, 0.5, 0.4415], ["Zr", "2g", 0, 0.5, 0.0488], ["Zr", "2g", 0, 0.5, 0.2454], ["Zr", "2g", 0, 0.5, 0.6555], ["Zr", "2g", 0, 0.5, 0.8532], ["O", "1a", 0, 0, 0], ["O", "1b", 0.5, 0.5, 0], ["O", "1c", 0.5, 0.5, 0.5], ["O", "2e", 0, 0, 0.1017], ["O", "2e", 0, 0, 0.2028], ["O", "2e", 0, 0, 0.3031], ["O", "2e", 0, 0, 0.4022], ["O", "2f", 0.5, 0.5, 0.0942], ["O", "2f", 0.5, 0.5, 0.1898], ["O", "2f", 0.5, 0.5, 0.287], ["O", "2f", 0.5, 0.5, 0.3855]], "relaxed_in": "r²SCAN", "starting_structure": "a calculated one from the Alexandria database"}, "values": {"mean_charges_e": {"Y": 2.17, "Zr": 2.71, "O": -1.37}, "charges_of_unlike_sites_e": {"O1": -1.36, "O2": -1.36, "O3": -1.52, "O4": -1.36, "O5": -1.36, "O6": -1.35, "O7": -1.39, "O8": -1.36, "O9": -1.36, "O10": -1.35, "O11": -1.37}, "mean_basin_volumes_Å3": {"Y": 13.3, "Zr": 9.8, "O": 12.4}}, "ground_state": {"method": "r²SCAN", "program": "our DFT code", "energy_above_hull_meV_per_atom": 103, "magnetic_order": "none"}, "run_times": {"this_property": ["Our DFT code, r²SCAN single point with Bader charges (29 atoms, 100 k-points): 49 s on 4 vCPUs (AMD EPYC)."]}}